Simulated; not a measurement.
{"formula": "Ba2Bi2O5", "space_group": "P2_1/c", "property": "point defect", "of": {"defect": "interstitial H"}, "method": {"name": "HSE06 supercell at one k-point, with the atoms relaxed from where r²SCAN left them after a search in PBEsol, and corrected for its size, with r²SCAN's changes of energy in a larger supercell of 108 atoms", "program": "VASP 6.6.1, with our DFT code for the band gap and the permittivities, and pydefect 0.10.1 for the correction", "known_error": "This sort of defect wasn't checked systematically, but donors' levels deeper than 0.1 eV were 0.3 eV from measured ones on average, and anion vacancies' 0.5 eV; those tests had no larger supercell and no relaxation in the hybrid."}, "notes": ["Charges from +1 to −1 were calculated, in a supercell of 54 atoms whose images lie 9.7 Å apart. There, at one mean-value k-point, away from Γ, VASP relaxed 32 defect structures with PBEsol, and then, with r²SCAN, the best at each charge that the defect held. A relaxation stops, often at its first step in the second functional, once it is predicted to gain under 4 meV more in the first or 8 meV in the second, and that gain is counted. One that runs out of steps may have up to 50 meV left. The size correction (after Kumagai and Oba) uses a static permittivity of 16 to 69 by axis.", "Only its likeliest places were calculated, so a lower one may have been missed. Only the nearest neighbours are listed, so longer bonds may be left out.", "In such a compound of Bi, HSE06's gap may be too wide as well as too narrow, and the levels' depths err with it.", "The remaining notes are on the crystal's structure and ground state.", "With spin–orbit coupling a gap in r²SCAN is usually too narrow, so it needn't be nearer the real one than the gap without."], "caution": "The crystal's structure or ground state is in some doubt; see the notes after the results.", "values": {"host_band_gap_eV": 3.01, "stable_charges": [1, -1], "transition_levels": [{"charges": "+1/-1", "above_valence_band_eV": 2.62, "below_conduction_band_eV": 0.38}]}, "structure": {"cell": {"a": 7.415, "b": 7.543, "c": 6.167, "beta": 100.4}, "sites": [["Ba", "4e", 0.3664, 0.0759, 0.2243], ["Bi", "4e", 0.1293, 0.6199, 0.2298], ["O", "2a", 0, 0, 0], ["O", "4e", 0.3089, 0.7313, 0.961], ["O", "4e", 0.3138, 0.0874, 0.7567]], "relaxed_in": "r²SCAN", "starting_structure": "a calculated one from the Materials Project"}, "ground_state": {"method": "r²SCAN", "program": "our DFT code", "energy_above_hull_meV_per_atom": 0, "magnetic_order": "none"}, "notes_on_the_results": {"notes": ["VASP then relaxed the perfect cell and five of the defect's structures in HSE06, on the same lattice. The perfect cell's atoms moved by up to 0.03 Å, which gained 0.07 eV, and the defect's structures were given the same moves beforehand. The valence-band top is the perfect cell's highest level, moved by r²SCAN's step from its k-point to the true top. The gap of 3.01 eV is HSE06's by our DFT code on r²SCAN's structure, plus the 0.07 eV by which relaxing widened it at the cell's k-point. These values leave out spin–orbit coupling, which narrows the ground state's gap by 0.12 eV.", "With r²SCAN, VASP also relaxed the states that are stable or nearly so in a larger supercell, of 108 atoms whose images lie 12.9 Å apart, and corrected them likewise. That changed their energies by +0.03 eV at +1, +0.08 eV at 0 and +0.19 eV at −1. HSE06 wasn't run in that cell, and its energies at those charges are given the same changes.", "As the Fermi level rises through the gap, the defect's charge goes from +1 to −1. (+1/−1) lies 2.62 eV above the valence-band top and 0.38 eV below the conduction-band bottom. It takes more than one electron at once (negative U), and there the charge 0 lies 0.21 eV higher.", "Counting from the valence-band top, the study from r²SCAN's energies, in HSE06's gap of 2.94 eV on r²SCAN's structure, has (+1/0) at 2.58 eV; (0/−1) unsettled at 2.74 eV. That study's energy at a charge of 0 isn't plain r²SCAN's, whose self-interaction tends to spread a carrier. The trapped electron's energy is taken from its orbital, as calculated in the same structure without that carrier. Not all of that study's levels are settled.", "At a charge of +1, it has 1 O at 0.97 Å. At a charge of −1, it has 1 O at 0.97 Å.", "The defect's own relaxation in HSE06 gained 0.02 eV at +1, 0.01 eV at 0 and 0.08 eV at −1. With self-interaction taken out, the study in r²SCAN traps an electron 0.36 eV from the conduction-band bottom, at a charge of 0. Methods can differ by half an eV or more on such a carrier, even on one structure.", "From H₂ gas at 1000 K and 1 bar, whatever else that would form, H⁺ costs −1.53 eV with the Fermi level at the valence-band top.", "The following capture's numbers are only for information, and aren't settled, since one of its two states isn't counted as stable. At a charge of −1 the defect can capture a hole from the valence-band top, which frees 2.41 eV. The atoms then move, by 6.2 amu^½ Å in mass-weighted distance, and give 0.88 eV to phonons, so the emission peaks at 1.53 eV. Of that relaxation, 0.16 eV is the correction for the cell's size, mostly for the ions' polarisation beyond it. The motion and its forces are only those within the cell. By the forces that set off that motion, the phonons' mean energy is 36 meV, and so the Huang–Rhys factor is 24. That makes the band 0.42 eV wide at half its height in the cold, and 0.54 eV at 300 K. The two states' parabolas cross 0.66 eV up, which is the classical barrier to capture without light. Any error in HSE06's gap passes into these energies. This capture is at the level (0/−1), 2.41 eV above the valence-band top and 0.59 eV below the conduction-band bottom. That isn't among the levels above, since the state at a charge of 0 misses being stable by 0.21 eV where it comes nearest. In that state, with one unpaired electron and 76% of the atoms' spin on two Bi and two O, it has 1 O at 0.97 Å.", "In r²SCAN the lowest state at a charge of −1 came from the proton's own structure, and lies 0.29 eV below the best from the other starting structures. From +1 to that state the H stays bonded to O, and one Bi–O bond lengthens from 2.14 to 2.75 Å.", "The remaining notes are on the crystal's structure and ground state.", "Learned potentials relaxed some other structures of this formula and put them higher, and DFT didn't calculate them, so one may still be lower.", "Without spin–orbit coupling, a wide gap in r²SCAN of an oxide of Bi is typically within about 10% of the measured edge of absorption."]}, "run_times": {"this_property": ["Our DFT code, r²SCAN single point (18 atoms, 36 k-points): 12 s on 4 vCPUs (AMD EPYC).", "Our DFT code, HSE06 single point with band energies (18 atoms, 36 k-points, bands at 6 k-points): 2.6 min on 16 vCPUs (AMD EPYC).", "Our DFT code, r²SCAN single point with band energies (18 atoms, 60 k-points, bands at 4 k-points): 21 s on 4 vCPUs (AMD EPYC).", "Our DFT code, r²SCAN DFPT Γ-point phonons, permittivity and Born charges with their ground state (18 atoms, 48 k-points, further k-points of its own for the field's response): 74 s on 16 vCPUs (AMD EPYC).", "Our DFT code, r²SCAN DFPT Γ-point phonons with their ground state (18 atoms, 160 k-points): 1.9 min on 16 vCPUs (AMD EPYC).", "pydefect, finite-size charge corrections, 45 runs: 2 to 4 s each on 4 vCPUs, summing to 2.0 min.", "Its runs, timed or not, include those on the perfect crystal, and the semilocal search for the defect's structures."]}}